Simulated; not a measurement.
{"formula": "MgNbCo2", "space_group": "Fm-3m", "property": "magnetic ground state among collinear orders", "method": {"name": "r²SCAN", "program": "dft", "known_error": "On metals of V to Ni other than oxides and halides in our tests, it told rightly whether a magnet has a net moment or is an antiferromagnet in 82 of 96, made strong magnets' net moments 14% too large on average, and gave moments to 13 of 22 that have no magnetic order. Its competing phases and elements may have used any of our builds. Put on one zero, their energies agreed within 0.13 meV per atom in nine of ten, but about one magnetic run in fifty ended in another state."}, "notes": ["The moments are spins alone, and a site's is that within a sphere whose radius is about 0.4 of its atom's shortest bond.", "r²SCAN puts the magnetic metals Cr, Fe and Co too low in energy beside many of their compounds, so one that has been made can seem unstable, most of all where that element is among its competing phases.", "Plain r²SCAN's moments in the antiferromagnetic metals that we tested were about right where the measured ones are large, but 1 to 2 μB too high where those are about 2 μB or less. Plain r²SCAN also gives moments, small or large, to many metals that have no magnetic order."], "caution": "Some of these results are doubtful; see the notes after them.", "values": {"magnetic_order": "antiferromagnetic", "kind_of_order_is_decided_in_this_method": true, "net_moment_μB_per_formula_unit": 0.0, "site_moments_μB": {"Co": [1.4, -1.4]}, "list_of_orders": [{"order": "the ground state's order (spins opposed in 1/3 of the Co–Co pairs at 3.01 Å)", "energy_meV_per_magnetic_atom": -56}, {"order": "parallel spins (0.9 μB on Co)", "energy_meV_per_magnetic_atom": 0}, {"order": "spins opposed in half of the Co–Co pairs at 3.01 Å", "energy_meV_per_magnetic_atom": 22}, {"order": "spins opposed in 2/3 of the Co–Co pairs at 3.01 Å", "energy_meV_per_magnetic_atom": 49}, {"order": "spins opposed in all of the Co–Co pairs at 3.01 Å (1.1 μB on Co)", "energy_meV_per_magnetic_atom": 131}]}, "structure": {"cell": {"a": 6.064}, "sites": [["Mg", "4a", 0, 0, 0], ["Nb", "4b", 0.5, 0.5, 0.5], ["Co", "8c", 0.25, 0.25, 0.25]], "relaxed_in": "r²SCAN", "starting_structure": "a calculated one from the Alexandria database"}, "ground_state": {"method": "r²SCAN", "program": "dft", "energy_above_hull_meV_per_atom": 12}, "notes_on_the_results": {"notes": ["By their coarse meshes of k-points, the list's energies can be several meV off.", "Spins are opposed in 1/3 of the Co–Co pairs at 3.03 Å and in 2/3 at 4.29 Å. The spins form alternating (100) layers, 3.0 Å apart.", "This is the lowest state found from seven collinear starts. The list's distances and energies, per Co, are from rougher runs with fewer k-points, on the structure relaxed from parallel spins. With the two compared states relaxed and with the full k-points, this state lies 71 meV per Co below parallel spins. The list leaves out further states, from +53 up.", "In its magnetic order, a distortion strains the crystal by up to 2.2%, which is averaged out in the structure that is given."]}}